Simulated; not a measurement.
{"formula": "CaTi2S4", "space_group": "C2/m", "property": "magnetic ordering temperature, exchange couplings and magnons", "method": {"name": "r²SCAN linear response, with a classical Monte Carlo", "program": "The DFT code and UppASD 6.0.2"}, "notes": ["The spins are turned slightly, with all the electrons free to relax, and the energy is mapped on E = −Σ J e·e over pairs of unit vectors, so a positive J favours parallel spins.", "The Curie–Weiss temperature is much rougher than an ordering temperature, and can have the wrong sign where couplings compete.", "A coupling's neighbours are the number of such pairs that an atom of its first site has, on average.", "The remaining notes are on the crystal's structure and ground state.", "Without a U, r²SCAN can turn an insulating sulfide or selenide with moments into a metal, as r²SCAN did GaV₄S₈ in our tests, though most such metals had no gap in HSE06 either.", "r²SCAN can give a metal moments that are too large, or that the real one lacks, and can choose the wrong order."], "caution": "Some of these results are doubtful; see the notes after them.", "structure": {"cell": {"a": 14.177, "b": 3.594, "c": 6.061, "beta": 111.67}, "sites": [["Ca", "2a", 0, 0, 0], ["Ti", "4i", 0.2578, 0, 0.2872], ["S", "4i", 0.1344, 0, 0.4808], ["S", "4i", 0.3487, 0, -0.0038]], "relaxed_in": "r²SCAN", "starting_structure": "a calculated one from the Materials Project"}, "values": {"curie_temperature_K": 135, "mean_field_temperature_K": 672, "curie_weiss_temperature_K": 672, "model_keeps_the_order": true, "magnon_bandwidth_meV": 722, "mean_spins_with_what_they_induce_μB": {"Ti": 1.0}, "chief_couplings": [{"pair": "Ti–Ti", "distance_Å": 3.22, "neighbours": 2, "J_meV": 89.6}, {"pair": "Ti–Ti", "distance_Å": 3.59, "neighbours": 2, "J_meV": -2.3}, {"pair": "Ti–Ti", "distance_Å": 3.85, "neighbours": 2, "J_meV": 4.5}, {"pair": "Ti–Ti", "distance_Å": 6.02, "neighbours": 2, "J_meV": -4.3}, {"pair": "Ti–Ti", "distance_Å": 6.38, "neighbours": 2, "J_meV": 1.3}, {"pair": "Ti–Ti", "distance_Å": 6.38, "neighbours": 1, "J_meV": 0.4}]}, "ground_state": {"method": "r²SCAN", "program": "dft", "energy_above_hull_meV_per_atom": 56, "magnetic_order": "ferromagnetic", "kind_of_order_is_decided_in_this_method": false}, "notes_on_the_results": {"notes": ["In this calculation it is a metal.", "All of one atom's couplings add up to: Ti +174 meV. The model fades them out between 12 and 24 Å, and each sum is of the faded ones, though the chief couplings are given whole.", "In the model this order is stable against every small turn, so no spiral, canting or other order lies lower.", "Moments this small change their size as they turn, which the model leaves out, so the temperatures may be wrong by a factor of two or more.", "The magnons are from linear spin-wave theory without anisotropy, and the stiffness D of ħω = Dq² is 128 meV Å², the geometric mean of three principal values that run from 80 to 200. That is an exchange stiffness A of 0.72 pJ/m. But the long waves depend too much on distant couplings for that to be given as a value. The higher magnons would be broadened by the electrons' spin flips. The model holds these small moments at a fixed size, so its magnons may be far off.", "The response is on a k-mesh of 640 points, with a smearing of 0.1 eV.", "A metal's distant couplings converge slowly. In our test on 142 metals of up to 16 atoms, by the force theorem, a k-mesh 1.5 times as fine, with the couplings faded out by 36 Å, changed the mean-field temperature by a median 1%. It changed those stiffnesses and magnon speeds that we would give as values by a median 3%, and one in ten by over 14%, and it reversed the order's stability against small turns in 9 of the metals.", "The remaining notes are on the crystal's structure and ground state.", "The magnetic order is undecided, since the lowest states are too close to rank with confidence."]}, "run_times": {"this_property": ["r²SCAN single point (7 atoms, 135 k-points, spin-polarised, light settings): 5 s on 4 vCPUs (AMD EPYC).", "r²SCAN single point with exchange couplings (7 atoms, 640 k-points, spin-polarised): 5.4 min on 8 vCPUs (Intel Xeon).", "UppASD, classical Heisenberg Monte Carlo temperature scan with the model's ground state and spin waves (2 spins and 811 couplings per cell, supercells of some thousands of spins): 5.2 min on 2 vCPUs (AMD EPYC).", "Together these used 54 vCPU-minutes."]}}